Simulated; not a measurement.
{"formula": "CoRu3", "space_group": "P6_3/mmc", "property": "magnetic ordering temperature, exchange couplings and magnons", "method": {"name": "r²SCAN linear response, with a classical Monte Carlo", "program": "The DFT code and UppASD 6.0.2"}, "notes": ["The spins are turned slightly, with all the electrons free to relax, and the energy is mapped on E = −Σ J e·e over pairs of unit vectors, so a positive J favours parallel spins.", "The Curie–Weiss temperature is much rougher than an ordering temperature, and can have the wrong sign where couplings compete.", "A coupling's neighbours are the number of such pairs that an atom of its first site has, on average.", "The remaining notes are on the crystal's structure and ground state.", "r²SCAN puts the magnetic metals Cr, Fe and Co too low in energy beside many of their compounds, so one that has been made can seem unstable, most of all where that element is among its competing phases.", "r²SCAN can give a metal moments that are too large, or that the real one lacks, and can choose the wrong order."], "caution": "Some of these results are doubtful; see the notes after them.", "values": {"neel_temperature_K": 75, "mean_field_temperature_K": 146, "curie_weiss_temperature_K": -218, "model_keeps_the_order": true, "magnon_bandwidth_meV": 97, "fastest_magnon_speed_km_per_s": 44, "mean_spins_by_hirshfeld_partitioning_μB": {"Co": 1.3}, "chief_couplings": [{"pair": "Co–Co", "distance_Å": 3.71, "neighbours": 4, "spins": "opposed", "J_meV": -1.0}, {"pair": "Co–Co", "distance_Å": 3.71, "neighbours": 2, "spins": "parallel", "J_meV": 0.3}, {"pair": "Co–Co", "distance_Å": 4.18, "neighbours": 2, "spins": "parallel", "J_meV": 3.7}, {"pair": "Co–Co", "distance_Å": 5.31, "neighbours": 6, "spins": "67% opposed", "J_meV": -10.2}, {"pair": "Co–Co", "distance_Å": 6.48, "neighbours": 2, "spins": "parallel", "J_meV": 1.2}, {"pair": "Co–Co", "distance_Å": 6.48, "neighbours": 4, "spins": "parallel", "J_meV": 0.8}, {"pair": "Co–Co", "distance_Å": 6.76, "neighbours": 4, "spins": "parallel", "J_meV": -0.9}, {"pair": "Co–Co", "distance_Å": 6.76, "neighbours": 8, "spins": "opposed", "J_meV": 0.1}, {"pair": "Co–Co", "distance_Å": 8.38, "neighbours": 14, "spins": "57% opposed", "J_meV": {"from": -0.37, "to": 0.27}}, {"pair": "Co–Co", "distance_Å": 9.2, "neighbours": 6, "spins": "67% opposed", "J_meV": -0.6}]}, "structure": {"cell": {"a": 5.31, "c": 4.185}, "sites": [["Co", "2c", "1/3", "2/3", 0.25], ["Ru", "6h", 0.8295, 0.659, 0.25]], "relaxed_in": "r²SCAN", "starting_structure": "a calculated one from the Open Quantum Materials Database"}, "ground_state": {"method": "r²SCAN", "program": "dft", "energy_above_hull_meV_per_atom": 128, "magnetic_order": "antiferromagnetic"}, "notes_on_the_results": {"notes": ["In this calculation it is a metal. The spins of Co are given the atoms' own moments, by Hirshfeld's partitioning, since the DFT code's figure for the moment that turns with each is much smaller, or of the other sign. The magnons depend on that choice, and are rough.", "All of one atom's couplings add up to: Co +35.5 meV. In such a sum each counts as positive where it favours this order. The model fades them out between 12 and 24 Å, and each sum is of the faded ones, though the chief couplings are given whole. Pairs that the crystal's symmetry relates have different couplings in this order, which no Heisenberg model on a rigid lattice would give. The couplings are therefore averaged, and then add up to: Co +37.7 meV. In the model, parallel spins lie 47 meV per spin above this order, with the structure held.", "Cooled in UppASD, the model ends in a spiral or canted state, 0.03 meV per spin below this order. That gain is only 0.1% of the cooled state's energy. In that state the Co–Co pairs at 5.31 Å that are parallel in this order have a mean cosine of +0.87, and the Co–Co pairs at 5.31 Å that are opposed in this order have a mean cosine of −0.97. That is so near to this order that it counts as the same. That is for the averaged couplings. With those that were calculated, a small turn lowers this order's energy. But the DFT code, with all the couplings that its k-mesh gives and none faded out, warned that the order is unstable. So it is doubtful that the order holds, though the model keeps it.", "Couplings that oppose this order cancel 49% of those that favour it. The Monte Carlo's figure is sensitive to errors in that share.", "The magnons are from linear spin-wave theory without anisotropy. The long waves' speed in the slowest direction couldn't be settled. The higher magnons would be broadened by the electrons' spin flips.", "The response is on a k-mesh of 432 points, with a smearing of 0.1 eV.", "A metal's distant couplings converge slowly. In our test on 142 metals of up to 16 atoms, by the force theorem, a k-mesh 1.5 times as fine, with the couplings faded out by 36 Å, changed the mean-field temperature by a median 1%. It changed those stiffnesses and magnon speeds that we would give as values by a median 3%, and one in ten by over 14%, and it reversed the order's stability against small turns in 9 of the metals."]}, "run_times": {"this_property": ["r²SCAN single point (16 atoms, 105 k-points, spin-polarised, light settings): 15 s on 4 vCPUs (AMD EPYC).", "r²SCAN single point with exchange couplings (16 atoms, 432 k-points, spin-polarised): 11 min on 16 vCPUs (Intel Xeon).", "UppASD, classical Heisenberg Monte Carlo temperature scan with the model's ground state and spin waves (4 spins and 2,252 couplings per cell, supercells of some thousands of spins): 14 min on 4 vCPUs (Intel Xeon).", "Together these used 3.9 vCPU-hours."]}}